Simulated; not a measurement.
{"formula": "C9H13AgBr2N4S", "space_group": "P-1", "property": "orbital make-up of the electronic states", "method": {"name": "r²SCAN+rVV10, with Löwdin's projections of the states", "program": "our DFT code", "known_error": "In our tests on 61 crystals, our DFT code and VASP agreed within 0.05 eV on a centre and 1 point on a share nine times in ten, but another choice of orbitals often changes a share by 10 to 60% of itself, and typically moves a centre by 0.1 eV, or by 0.3 for an early metal's d and 0.7 for a metal's p."}, "notes": ["Our DFT code projects the states on free atoms' orbitals, made orthogonal by Löwdin's method, and our own script averages over energy, so counts and shares are approximate.", "A shell's centre is the mean energy of the middle 80% of its filled states, over all its element's atoms, and its marks are the means around their 10% and 90% points. Its count includes its share of the bonds, so a formally empty shell has one too.", "Energies are from the valence-band top, and states are counted down to −12 eV. A shell may have gaps between its marks, so its centre is a mean and needn't be a level. Weight in a distant band can pull a mark far out, and the centre too.", "The shares of the highest filled and the lowest empty state are means over any states that are degenerate with them. Those within 0.3 eV can differ, since a flatter band nearby can outweigh that state.", "The rest of the states lies in shells that aren't named, such as most elements' outer s, or in no orbital, as between the atoms. Most metals' empty p shells aren't projected on, so their neighbours' counts and shares take in part of that weight.", "These states are calculated without spin–orbit coupling, which would split Br 4p.", "The remaining notes are on the crystal's structure and ground state.", "r²SCAN+rVV10 puts Cu's and Ag's filled d levels too high, so such a compound's gap is typically 0.6 to 1.1 eV too narrow, and can close."], "caution": "Some of these results are doubtful; see the notes after them.", "structure": {"cell": {"a": 9.312, "b": 9.339, "c": 10.172, "alpha": 66.6, "beta": 68.75, "gamma": 64.39}, "sites": [["Ag", "2i", 0.0086, 0.4216, 0.1615], ["C", "2i", 0.089, 0.8525, 0.2869], ["C", "2i", 0.1622, 0.9224, 0.6427], ["C", "2i", 0.196, 0.0895, 0.7241], ["C", "2i", 0.3453, 0.9765, 0.6886], ["C", "2i", 0.3811, 0.207, 0.9037], ["C", "2i", 0.3868, 0.4781, 0.7231], ["C", "2i", 0.4319, 0.4839, 0.206], ["C", "2i", 0.4532, 0.6292, 0.1171], ["C", "2i", 0.4503, 0.7374, 0.584], ["N", "2i", 0.0848, 0.0525, 0.6952], ["N", "2i", 0.3213, 0.8739, 0.6377], ["N", "2i", 0.4368, 0.3482, 0.838], ["N", "2i", 0.4692, 0.5812, 0.696], ["H", "2i", 0.1104, 0.7526, 0.3879], ["H", "2i", 0.1061, 0.8636, 0.6128], ["H", "2i", 0.1262, 0.8008, 0.1962], ["H", "2i", 0.1554, 0.9348, 0.2635], ["H", "2i", 0.1578, 0.1926, 0.7663], ["H", "2i", 0.2495, 0.2496, 0.9143], ["H", "2i", 0.3559, 0.4214, 0.2095], ["H", "2i", 0.4001, 0.7175, 0.0259], ["H", "2i", 0.4048, 0.1458, 0.0133], ["H", "2i", 0.4199, 0.7304, 0.4934], ["H", "2i", 0.4662, 0.9571, 0.6946], ["H", "2i", 0.4354, 0.2372, 0.4537], ["H", "2i", 0.4451, 0.1216, 0.8359], ["S", "2i", 0.2511, 0.5072, 0.6327], ["Br", "2i", 0.1038, 0.6842, 0.9916], ["Br", "2i", 0.2286, 0.1677, 0.3058]], "relaxed_in": "r²SCAN+rVV10", "starting_structure": "a measured one from the Crystallography Open Database"}, "values": {"filled_shells": {"Ag 4d": {"electrons_per_atom": 9.9, "centre_eV": -2.24, "lower_mark_eV": -3.3, "upper_mark_eV": -0.5}, "C 2p": {"electrons_per_atom": 2.7, "centre_eV": -6.35, "lower_mark_eV": -10.2, "upper_mark_eV": -2.2}, "N 2p": {"electrons_per_atom": 2.9, "centre_eV": -6.74, "lower_mark_eV": -11.2, "upper_mark_eV": -2.8}, "H 1s": {"electrons_per_atom": 0.6, "centre_eV": -6.88, "lower_mark_eV": -10.4, "upper_mark_eV": -4.7}, "S 3p": {"electrons_per_atom": 4.5, "centre_eV": -2.19, "lower_mark_eV": -5.5, "upper_mark_eV": -0.1}, "Br 4p": {"electrons_per_atom": 5.7, "centre_eV": -1.61, "lower_mark_eV": -3.2, "upper_mark_eV": -0.5}}, "shares_within_0.3_eV_of_the_valence_band_top_percent": {"S 3p": 29, "Br 4p": 24, "Ag 4d": 23, "C 2p": 13, "N 2p": 8, "H 1s": 1, "the rest": 2}, "shares_within_0.3_eV_of_the_conduction_band_bottom_percent": {"C 2p": 51, "N 2p": 28, "H 1s": 5, "S 3p": 2, "Br 4p": 2, "the rest": 12}, "shares_of_the_highest_filled_state_percent": {"S 3p": 34, "C 2p": 21, "Ag 4d": 19, "Br 4p": 12, "N 2p": 11, "H 1s": 1, "the rest": 2}, "shares_of_the_lowest_empty_state_percent": {"C 2p": 52, "N 2p": 30, "H 1s": 5, "S 3p": 2, "the rest": 10}}, "ground_state": {"method": "r²SCAN+rVV10", "program": "our DFT code", "energy_above_hull_meV_per_atom": 214, "magnetic_order": "none"}, "notes_on_the_results": {"notes": ["What a shell has below the lowest energy that is counted, as in the 2s bands of N, O and F, is left out, so its count can be short. That limit may run through a band here, so the marks and centres of C 2p, N 2p and H 1s may depend on it."]}, "run_times": {"this_property": ["Our DFT code, r²SCAN+rVV10 single point with density of states (60 atoms, 3×3×3 k-mesh, 294-point k-mesh for the density of states): 7.2 min on 16 vCPUs (Intel Xeon)."]}}